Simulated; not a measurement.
{"formula": "C18H13ClN2O", "space_group": "P-1", "property": "electric field gradients and quadrupole couplings", "method": {"name": "r²SCAN+rVV10", "program": "dft", "known_error": "In our tests on 74 crystals, 83 quadrupole couplings of various elements lay typically 10% from the measured ones, and within 25% four times in five, though small ones can be far off."}, "notes": ["The gradients are for atoms at rest. Vzz is the tensor's principal value of largest size. A coupling is the size of eQVzz/h, for the isotope's tabulated quadrupole moment Q (Stone, IAEA, INDC(NDS)-0833, 2021). A site's number counts its element's sites in the structure's order.", "Our tests had no ²H, and no ¹⁴N in a molecule. Where water or a CH₃, NH₃ or NH₄ group turns, a measured coupling is an average, and can be far smaller."], "caution": "The crystal's structure or ground state is in some doubt; see the notes after the results.", "values": {"sites": {"C1": {"Vzz_1e21_V_per_m2": -2.15, "asymmetry": 0.13}, "C2": {"Vzz_1e21_V_per_m2": 2.11, "asymmetry": 0.59}, "C3": {"Vzz_1e21_V_per_m2": 2.58, "asymmetry": 0.25}, "C4": {"Vzz_1e21_V_per_m2": -3.75, "asymmetry": 0.62}, "C5": {"Vzz_1e21_V_per_m2": 2.57, "asymmetry": 0.32}, "C6": {"Vzz_1e21_V_per_m2": 4.55, "asymmetry": 0.28}, "C7": {"Vzz_1e21_V_per_m2": 2.91, "asymmetry": 0.14}, "C8": {"Vzz_1e21_V_per_m2": 4.14, "asymmetry": 0.29}, "C9": {"Vzz_1e21_V_per_m2": -3.62, "asymmetry": 0.09}, "C10": {"Vzz_1e21_V_per_m2": 3.6, "asymmetry": 0.12}, "C11": {"Vzz_1e21_V_per_m2": 2.34, "asymmetry": 0.3}, "C12": {"Vzz_1e21_V_per_m2": 3.2, "asymmetry": 0.17}, "C13": {"Vzz_1e21_V_per_m2": -2.42, "asymmetry": 0.27}, "C14": {"Vzz_1e21_V_per_m2": 0.71, "asymmetry": 0.31}, "C15": {"Vzz_1e21_V_per_m2": 2.84, "asymmetry": 0.09}, "C16": {"Vzz_1e21_V_per_m2": 3.58, "asymmetry": 0.19}, "C17": {"Vzz_1e21_V_per_m2": 2.6, "asymmetry": 0.24}, "C18": {"Vzz_1e21_V_per_m2": 3.72, "asymmetry": 0.18}, "H1": {"Vzz_1e21_V_per_m2": 2.89, "asymmetry": 0.06, "isotope": "2H", "quadrupole_coupling_size_MHz": 0.199, "highest_NQR_line_MHz": 0.153}, "H2": {"Vzz_1e21_V_per_m2": 2.72, "asymmetry": 0.04, "isotope": "2H", "quadrupole_coupling_size_MHz": 0.188, "highest_NQR_line_MHz": 0.143}, "H3": {"Vzz_1e21_V_per_m2": 2.87, "asymmetry": 0.08, "isotope": "2H", "quadrupole_coupling_size_MHz": 0.199, "highest_NQR_line_MHz": 0.153}, "H4": {"Vzz_1e21_V_per_m2": 2.91, "asymmetry": 0.06, "isotope": "2H", "quadrupole_coupling_size_MHz": 0.201, "highest_NQR_line_MHz": 0.154}, "H5": {"Vzz_1e21_V_per_m2": 2.82, "asymmetry": 0.03, "isotope": "2H", "quadrupole_coupling_size_MHz": 0.195, "highest_NQR_line_MHz": 0.148}, "H6": {"Vzz_1e21_V_per_m2": 2.88, "asymmetry": 0.07, "isotope": "2H", "quadrupole_coupling_size_MHz": 0.199, "highest_NQR_line_MHz": 0.153}, "H7": {"Vzz_1e21_V_per_m2": 2.65, "asymmetry": 0.04, "isotope": "2H", "quadrupole_coupling_size_MHz": 0.183, "highest_NQR_line_MHz": 0.139}, "H8": {"Vzz_1e21_V_per_m2": 2.73, "asymmetry": 0.06, "isotope": "2H", "quadrupole_coupling_size_MHz": 0.189, "highest_NQR_line_MHz": 0.144}, "H9": {"Vzz_1e21_V_per_m2": 2.93, "asymmetry": 0.07, "isotope": "2H", "quadrupole_coupling_size_MHz": 0.202, "highest_NQR_line_MHz": 0.156}, "H10": {"Vzz_1e21_V_per_m2": 2.87, "asymmetry": 0.07, "isotope": "2H", "quadrupole_coupling_size_MHz": 0.199, "highest_NQR_line_MHz": 0.152}, "H11": {"Vzz_1e21_V_per_m2": 2.79, "asymmetry": 0.06, "isotope": "2H", "quadrupole_coupling_size_MHz": 0.193, "highest_NQR_line_MHz": 0.148}, "H12": {"Vzz_1e21_V_per_m2": 2.86, "asymmetry": 0.05, "isotope": "2H", "quadrupole_coupling_size_MHz": 0.197, "highest_NQR_line_MHz": 0.15}, "H13": {"Vzz_1e21_V_per_m2": 2.75, "asymmetry": 0.03, "isotope": "2H", "quadrupole_coupling_size_MHz": 0.19, "highest_NQR_line_MHz": 0.144}, "O": {"Vzz_1e21_V_per_m2": -16.9, "asymmetry": 0.14, "isotope": "17O", "quadrupole_coupling_size_MHz": 10.5, "highest_NQR_line_MHz": 3.13}, "N1": {"Vzz_1e21_V_per_m2": -11.4, "asymmetry": 0.43, "isotope": "14N", "quadrupole_coupling_size_MHz": 5.65, "highest_NQR_line_MHz": 4.84}, "N2": {"Vzz_1e21_V_per_m2": -8.45, "asymmetry": 0.15, "isotope": "14N", "quadrupole_coupling_size_MHz": 4.18, "highest_NQR_line_MHz": 3.29}, "Cl": {"Vzz_1e21_V_per_m2": 34.1, "asymmetry": 0.13, "Vzz_axis": "towards a neighbouring C", "isotope": "35Cl", "quadrupole_coupling_size_MHz": 67.4, "highest_NQR_line_MHz": 33.8}}}, "structure": {"cell": {"a": 3.765, "b": 11.486, "c": 16.423, "alpha": 86.15, "beta": 85.59, "gamma": 87.95}, "sites": [["C", "2i", 0.0304, 0.4121, 0.2348], ["C", "2i", 0.0346, 0.331, 0.095], ["C", "2i", 0.0416, 0.257, 0.9551], ["C", "2i", 0.0733, 0.9005, 0.1606], ["C", "2i", 0.1045, 0.201, 0.8146], ["C", "2i", 0.1243, 0.3387, 0.0136], ["C", "2i", 0.1419, 0.8457, 0.0224], ["C", "2i", 0.1504, 0.4197, 0.1452], ["C", "2i", 0.1547, 0.5073, 0.2771], ["C", "2i", 0.1614, 0.279, 0.8727], ["C", "2i", 0.1984, 0.9246, 0.0795], ["C", "2i", 0.2613, 0.6288, 0.587], ["C", "2i", 0.2732, 0.6999, 0.6534], ["C", "2i", 0.3133, 0.181, 0.5889], ["C", "2i", 0.3944, 0.6685, 0.5099], ["C", "2i", 0.4265, 0.8099, 0.6389], ["C", "2i", 0.443, 0.1511, 0.4388], ["C", "2i", 0.4566, 0.2211, 0.5047], ["H", "2i", 0.1236, 0.7381, 0.8744], ["H", "2i", 0.132, 0.2475, 0.6151], ["H", "2i", 0.1516, 0.5428, 0.5958], ["H", "2i", 0.2008, 0.2186, 0.7514], ["H", "2i", 0.1721, 0.0997, 0.5891], ["H", "2i", 0.2381, 0.8644, 0.9591], ["H", "2i", 0.2803, 0.4127, 0.9889], ["H", "2i", 0.3097, 0.3569, 0.8548], ["H", "2i", 0.337, 1.0044, 0.0623], ["H", "2i", 0.3233, 0.0662, 0.4484], ["H", "2i", 0.3841, 0.6136, 0.4588], ["H", "2i", 0.4358, 0.863, 0.6906], ["H", "2i", 0.5287, 0.1667, 0.63], ["O", "2i", 0.3447, 0.5001, 0.1197], ["N", "2i", 0.1513, 0.6748, 0.7339], ["N", "2i", 0.2614, 0.5835, 0.3099], ["Cl", "2i", 0.1432, 1.0012, 0.2315]], "relaxed_in": "r²SCAN+rVV10", "starting_structure": "a measured one from the Crystallography Open Database"}, "ground_state": {"method": "r²SCAN+rVV10", "program": "dft", "energy_above_hull_meV_per_atom": 294, "magnetic_order": "none"}, "notes_on_the_results": {"notes": ["By Löwdin's projections, Cl's p orbital along the axis of Vzz holds 1.28 electrons, and the two across it 1.94 each on average. These counts move charge from anions to cations, so they compare only between sites with like neighbours, and to about 0.03 electron. In our tests such counts followed large changes of a gradient, but not always those of about 10%.", "The remaining notes are on the crystal's structure and ground state.", "Its volume ends 8% smaller than in the measured structure from which it began. The calculation leaves out thermal and zero-point expansion.", "In our tests on crystals of molecules, so narrow a gap in r²SCAN+rVV10 was typically 25 to 40% narrower than HSE06's, which may itself be too narrow."]}, "run_times": {"this_property": ["r²SCAN+rVV10 single point with electric field gradients (70 atoms, 60 k-points): 21 s on 16 vCPUs (AMD EPYC).", "r²SCAN+rVV10 single point (70 atoms, 60 k-points): 36 s on 16 vCPUs (AMD EPYC).", "Together these used 15 vCPU-minutes."]}}